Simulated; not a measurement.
{"formula": "PbNiCr2O8", "space_group": "P-3m1", "property": "magnetic ordering temperature, exchange couplings and magnons", "method": {"name": "r²SCAN+U (U = 2.4 eV on Ni and 1 eV on Cr) fit to collinear orders' energies, with a classical Monte Carlo", "program": "The DFT code and UppASD 6.0.2", "known_error": "On oxides and fluorides with a U it was mostly too low, and came within a quarter of the measured ordering temperature for 7 of 9 in our first test but only 1 of 11 in a second, where it gave 0.1 to 2 times the measured one, and it was far too high for a ferromagnetic iodide."}, "notes": ["These values belong to the calculated collinear order, which may well not be the real one, and another order would have others.", "The couplings are from the energies of collinear orders, with the relaxed crystal held. 6 runs were made, in cells of up to 24 atoms. The k-meshes have 32 to 36 points.", "They are fitted to E = −Σ J e·e over pairs of unit vectors, so a positive J favours parallel spins. There are 3 couplings, out to 8.6 Å, which take in those of longer bonds. They have as many terms as there are energies, so nothing tests the fit.", "The Curie–Weiss temperature is much rougher than an ordering temperature, and can have the wrong sign where couplings compete.", "A coupling's neighbours are the number of such pairs that an atom of its first site has, on average.", "With the same couplings, quantum spins S would have mean-field and Curie–Weiss temperatures (S + 1)/S times as large as these classical ones.", "With a U the couplings and magnons may still be too strong. Classical spins order too low, which can hide that in the temperature.", "The values leave out spin–orbit coupling.", "The remaining notes are on the crystal's structure and ground state.", "In our tests on oxides of divalent Mn or Ni, the gap in r²SCAN with a U was mostly too narrow, by up to 1.8 eV.", "With spin–orbit coupling a gap in r²SCAN+U is usually too narrow, so it needn't be nearer the real one than the gap without.", "r²SCAN+U can choose the wrong magnetic order, or give one to a crystal that really has none."], "caution": "Some of these results are doubtful; see the notes after them.", "values": {"curie_temperature_K": 9.7, "mean_field_temperature_K": 20, "curie_weiss_temperature_K": 20, "model_keeps_the_order": true, "magnon_bandwidth_meV": 7.8, "mean_spins_with_what_they_induce_μB": {"Ni": 2.0}, "chief_couplings": [{"pair": "Ni–Ni", "distance_Å": 5.43, "neighbours": 6, "J_meV": 0.87}, {"pair": "Ni–Ni", "distance_Å": 6.72, "neighbours": 2, "J_meV": 0.0}, {"pair": "Ni–Ni", "distance_Å": 8.64, "neighbours": 12, "J_meV": 0.0}]}, "structure": {"cell": {"a": 5.431, "c": 6.723}, "sites": [["Pb", "1a", 0, 0, 0], ["Ni", "1b", 0, 0, 0.5], ["Cr", "2d", "1/3", "2/3", 0.2358], ["O", "2d", "1/3", "2/3", 0.9955], ["O", "6i", 0.1664, 0.8336, 0.311]], "relaxed_in": "r²SCAN+U (U = 2.4 eV on Ni and 1 eV on Cr)", "starting_structure": "a calculated one from the Alexandria database"}, "ground_state": {"method": "r²SCAN+U", "program": "dft", "energy_above_hull_meV_per_atom": 35, "magnetic_order": "ferromagnetic", "kind_of_order_is_decided_in_this_method": false}, "notes_on_the_results": {"notes": ["All of one atom's couplings add up to: Ni +5.19 meV.", "In the model this order is stable against every small turn, so no spiral, canting or other order lies lower.", "In one direction its order has next to no stiffness, since its layers or chains are hardly coupled or since couplings cancel, and a lone layer or chain of such spins never quite orders. So the Monte Carlo's figure is only an estimate: the temperature at which the order spreads across the finite sample that was simulated, or across one of its layers. Whether and where the real crystal orders would depend on its anisotropy and on quantum fluctuations, which are left out.", "The magnons are from linear spin-wave theory without anisotropy, and some spins twist almost freely, at least in one direction, so no stiffness is given for the long waves.", "The remaining notes are on the crystal's structure and ground state.", "The magnetic order is undecided, since the lowest states are too close to rank with confidence."]}, "run_times": {"this_property": ["r²SCAN+U single point, 4 runs (24 atoms, spin-polarised): from 9 s to 26 s (both of those: 32 k-points) on 16 vCPUs (Intel Xeon), summing to 68 s.", "r²SCAN+U single point, 2 runs (24 atoms, 36 k-points, spin-polarised): 19 to 26 s each on 4 vCPUs (Intel Xeon).", "UppASD, classical Heisenberg Monte Carlo temperature scan with the model's ground state and spin waves (1 spin and 10 couplings per cell, supercells of some thousands of spins): 50 s on 16 vCPUs (AMD EPYC).", "Together these used 34 vCPU-minutes."]}}